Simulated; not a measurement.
{"formula": "NiP2", "space_group": "C2/c", "property": "relaxed structure and ground state", "method": {"name": "PBE+U (U = 6.2 eV on Ni)", "program": "dft", "in_general": "The crystal is relaxed with density functional theory in a plane-wave PAW code, using PBE+U, with spin. That is PBE, a GGA functional, with Dudarev's U of 2.4 eV on V, 2.8 eV on Cr, 3.9 eV on Mn, 3.5 eV on Fe, 3.32 eV on Co, 6.2 eV on Ni, 4.38 eV on Mo and 6.2 eV on W. DFT starts from a learned potential's guess (PET-MAD or PET-OMat) where that lies near the starting structure, and from the starting structure too where the guess goes far. A few collinear magnetic orders are tried wherever a moment survives, and the relaxation keeps the starting symmetry unless such an order, or an order of the orbitals, lowers it. All this is at 0 K, for perfectly ordered crystals, without zero-point energy, spin–orbit coupling or long-range dispersion forces. Each U acts on the metal's d orbitals, made orthogonal to its neighbours' orbitals. The values are those that Wang et al. use (2021, Sci. Rep. 11, 15496), but we refitted V's, Cr's and Fe's to measured enthalpies, since theirs act on other orbitals and are too strong on these. With a U the d electrons can settle in several states, so the DFT code searches for the lowest within the cell. Where its orbitals have less symmetry than the crystal, the atoms are free to follow."}, "values": {"volume_Å3_per_atom": 15.15, "density_g_per_cm3": 4.41, "band_gap_eV": 0.55, "least_direct_gap_eV": 0.81, "magnetic_order": "none"}, "structure": {"cell": {"a": 6.56, "b": 5.617, "c": 5.649, "beta": 119.19}, "sites": [["Ni", "4c", 0.25, 0.25, 0], ["P", "8f", 0.1927, 0.1164, 0.3328]], "relaxed_in": "PBE+U (U = 6.2 eV on Ni)", "starting_structure": "a measured one from the Crystallography Open Database", "before_relaxation": {"space_group": "C2/c", "cell": {"a": 6.352, "b": 5.604, "c": 5.621, "beta": 119.62}, "sites": [["Ni", "4c", 0.25, 0.25, 0], ["P", "8f", 0.1995, 0.1153, 0.3361]]}}, "measured": ["Measured at an unlisted temperature: a = 6.352 Å, b = 5.604 Å, c = 5.621 Å and β = 119.62° (Kristallografiya 45, 974, 2000; COD 1526196). The relaxed volume is 4.5% larger. In the measured cell, the relaxed fractional coordinates put every atom within 0.04 Å of its measured place."], "notes_on_the_results": {"notes": ["Relaxed NiP₂: space group C2/c, 6 atoms in the primitive cell, 15.15 Å³ per atom, 4.41 g/cm³", "Neighbours: Ni has 4 P at 2.22 Å [NiP₄ square]. P has 2 Ni at 2.22 Å and 2 P at 2.23 and 2.24 Å. The shortest Ni–Ni distance is 3.11 Å.", "Formation energy: not given, since in PBE+U it is measured from an energy of Ni fitted to oxides and halides, which may not hold here. In our tests in r²SCAN+U such fitted energies put FeS₂, MoS₂, VN, WC and NiAl 0.3 to 0.6 eV per atom above their measured enthalpies.", "Energy above competing phases: not given, for the same reason.", "Magnetism: no moments survive from a start with parallel spins.", "Occupations of the d shells' natural orbitals, out of 1 for each spin, with U = 6.2 eV on Ni: Ni, 0.97, 0.96, 0.95, 0.94, 0.68 in both spins.", "Band gap (PBE+U): 0.55 eV, indirect, from the zone-boundary point k = (0.5, 0.5, −0.5) to a point near k = (0.49, 0, −0.65). The least direct gap is 0.81 eV, at the zone-boundary point k = (0.5, 0.5, −0.5). Here k is in the reciprocal axes of the conventional cell."], "on_the_method": {"caveats": ["Formation energy: not given, since in PBE+U it is measured from an energy of Ni fitted to oxides and halides, which may not hold here. In our tests in r²SCAN+U such fitted energies put FeS₂, MoS₂, VN, WC and NiAl 0.3 to 0.6 eV per atom above their measured enthalpies."]}}, "run_times": {"this_calculation": ["PBE+U single point, 4 runs (6 atoms): from 5 s (100 k-points, spin-polarised) to 8 s (441 k-points) on 4 vCPUs (Intel Xeon), summing to 28 s.", "PBE+U relaxation (6 atoms, 216 k-points, 7 steps): 11 s on 4 vCPUs (Intel Xeon).", "PBE+U single point with band energies, 3 runs (6 atoms, 441 k-points): from 7 s (bands at 17 k-points) to 16 s (bands at 372 k-points) on 4 vCPUs (Intel Xeon), summing to 32 s.", "Together these used 4.7 vCPU-minutes."]}}